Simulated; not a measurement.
{"step": "NH3* → NH2* + H*", "covered_by": "Me-amd*, 3 in the cell, or 1.9 a nm²", "abbreviations": {"Me-amd": "N,N'-dimethylacetamidinate, C4H9N2"}, "face": "Ru(0001)", "about": "Part of a network of reactions for the thermal atomic layer deposition of Ru on itself. The slab was cut from the crystal at rev-vdW-DF2's lattice (a = 2.711, c = 4.276 Å), and is 6.4 Å thick, with its lowest 50% of atoms held. In rev-vdW-DF2's tests of this slab with Cl, CO and an adatom, a finer k-mesh than the energies' moved an energy of adsorption by up to 0.01 eV (0.5%), a wider cell (where the site was the same) by 0.01 eV (0.6%), and more held layers by 0.07 eV (3.3%), where the percentages are of those energies' mean size.", "method": "Plane-wave PAW DFT in our DFT code. rev-vdW-DF2 made the structures and vibrations, from starts that learned potentials proposed, and r²SCAN+rVV10, optB88-vdW and RPBE are single points on those structures. optB88-vdW is close kin to rev-vdW-DF2, so their agreement shows little. RPBE has no dispersion, so it binds large fragments too weakly, to the slab and to each other. A star marks what is adsorbed. Energies are electronic, with no zero-point energy unless they say so. PET-MAD ran with D3 dispersion. The slab is Ru100, with its lowest 50 atoms held, in a cell of 1.59 nm² by 25 Å, with a dipole correction. Its k-mesh is 2×2 shifted for structures and 3×3 shifted for energies, which are extrapolated from a Gaussian smearing of 0.2 eV. Each energy had a search for lower electronic states. rev-vdW-DF2's also tested for a magnet, and the other methods have spin only where it found one. In a bond or a structure the slab's atoms are marked (s) and the layer's (l), and z is from the slab's highest atom under the layer alone. Atoms count as bonded within 1.22 times the sum of their covalent radii plus 0.1 Å, and hollows of different stacking aren't told apart. Wavenumbers are with the slab held still, so by the reduced mass the stretch of a bond to one of its atoms is too low, by up to about half where that atom is much the lighter. The layer is held still too, so the stretch of a heavy atom's bond to one of its light atoms can be several times too low. The layer's copies are spectators, and whatever the equation names is added to them. Every structure has that same count, which stay whole on the slab but are arranged anew, and its energy is taken against the layer alone, as its own search arranged it, which needn't be the lowest way. What is added can squeeze the spectators into the rest of a small cell, which can cost more than on a wide face at this coverage. Only a metal atom that is added, bare or in a complex, may bond to spectators, and not if one of its ligands is their like. Any other bond to one counts as another species, and so as another step. Whether such a layer would form, or last at a process's temperature, isn't tested here. Each reactant and product is at its lowest found, in a cell of its own with the whole layer.", "the_layer_alone_in_rev-vdW-DF2": {"copies_by_their_bonds": {"N to 1 Ru; N to 2 Ru": 2, "N to 1 Ru (×2)": 1}}, "search": "The learned potential PET-MAD began 18 scans and 40 guesses with the bonds half made, tried tops in 64 further arrangements of the spectators, and refined the lowest. DFT tried 3 of its lowest paths, and a lower one may exist. Moves between sites, of the spectators too, are taken to be faster than the step.", "known_errors": ["Against 15 barriers of small molecules on Ru, Rh, Ir and NiAl, derived from measurements (three are those of functionals that match molecular beams, one of them RPBE), the mean absolute error was 0.41 eV (46% of the mean size) in rev-vdW-DF2, 0.50 (55%) in r²SCAN+rVV10, 0.35 (39%) in optB88-vdW and 0.16 (18%) in RPBE. On average rev-vdW-DF2 put the 7 from the gas 0.56 eV (77%) too low, the 5 splittings on the surface 0.29 eV (31%) too low and the 3 recombinations 0.28 eV (22%) too high. In rev-vdW-DF2, 29 differences between them of over 0.2 eV (0.87 on average) were 58% off, and 86% had the right sign. So rev-vdW-DF2 missed our pass mark (0.2 eV and 25%, with differences under 50% off and 85% right in sign). RPBE met it. Trends between faces are barely tested. No measured case had a halogen, a precursor or a large ligand, or was on Mo or a silicide.", "That check is of clean faces. Among spectators only two values were checked, water's binding among O on Ru and CO's barrier to burning among O on Rh (with 0.44 of a layer, against the measured 0.5), and the mean absolute error was 0.18 eV (20% of the mean size) in rev-vdW-DF2, 0.33 (37%) in r²SCAN+rVV10, 0.18 (21%) in optB88-vdW and 0.27 (30%) in RPBE. These are too few for a pass.", "A lower arrangement may exist. A fragment that is no step's reactant has seldom had such a start.", "Of 161 random states and tops on covered faces, a search twice as long from another seed found one lower by over 0.1 eV for 29 (18%), by 1.12 eV at most, and only a higher one for 25. It found one for 1 of the 2 that had none.", "In 14 random cases with no spin in the narrower cells, VASP's r²SCAN+rVV10 gave the saddles' heights over their two ends within 0.008 eV of this program's on average (1.0% of their mean size), and 0.04 eV at worst."], "outcome": "The top is a saddle that was converged on DFT's forces, with a negative curvature along its mode. DFT relaxations from its two sides gave the structures before and after it. Those could stop at 0.05 eV/Å, so either may be a shelf and no true minimum.", "top_above_the_reactants_eV": {"covered": {"rev-vdW-DF2": 1.24, "r²SCAN+rVV10": 1.3, "optB88-vdW": 1.21, "RPBE": 1.2, "range": "0.10 eV, 8% of their mean size (0.09 eV without RPBE)"}, "clean": {"rev-vdW-DF2": 1.21, "r²SCAN+rVV10": 1.24, "optB88-vdW": 1.27, "RPBE": 1.36}}, "top_above_the_free_molecule_eV": {"covered": {"rev-vdW-DF2": 0.29, "r²SCAN+rVV10": 0.27, "optB88-vdW": 0.26, "RPBE": 0.94, "range": "0.68 eV, 155% of their mean size (0.03 eV without RPBE)", "signs": "agree"}, "clean": {"rev-vdW-DF2": 0.03, "r²SCAN+rVV10": -0.06, "optB88-vdW": 0.1, "RPBE": 0.72}}, "top_above_the_products_eV": {"covered": {"rev-vdW-DF2": 1.35, "r²SCAN+rVV10": 1.39, "optB88-vdW": 1.42, "RPBE": 1.6, "range": "0.25 eV, 17% of their mean size (0.07 eV without RPBE)"}, "clean": {"rev-vdW-DF2": 1.39, "r²SCAN+rVV10": 1.48, "optB88-vdW": 1.39, "RPBE": 1.38}}, "reaction_energy_eV": {"covered": {"rev-vdW-DF2": -0.11, "r²SCAN+rVV10": -0.08, "optB88-vdW": -0.21, "RPBE": -0.4, "range": "0.32 eV, 160% of their mean size (0.13 eV without RPBE)", "signs": "agree"}, "clean": {"rev-vdW-DF2": -0.18, "r²SCAN+rVV10": -0.24, "optB88-vdW": -0.12, "RPBE": -0.01}}, "rise_of_the_top_from_the_clean_face_eV": {"rev-vdW-DF2": 0.27, "r²SCAN+rVV10": 0.33, "optB88-vdW": 0.15, "RPBE": 0.22, "range": "0.18 eV, 74% of their mean size (0.18 eV without RPBE)", "signs": "agree"}, "rates": {"about": "By transition-state theory, at kT/h over the highest in free energy of the top and the two sides, with no tunnelling, diffusion or count of equivalent paths. Where two fragments meet, a constant is per site, and is to be multiplied by both coverages. The adsorbate's atoms vibrate harmonically on a rigid slab, with imaginary modes and those under 50 cm⁻¹ raised to that, which understates the entropy of what is loosely bound. They leave out the layer's own vibrations and the entropy of its arrangements.", "°C": [200, 300, 400], "forward": {"rev-vdW-DF2_zero_point_change_to_the_top_eV": -0.17, "rev-vdW-DF2_prefactor_over_the_top_at_300_°C_per_s": "1.0e+12", "log10_rate_constant_per_s": {"rev-vdW-DF2": [0.6, 2.6, 4.0], "r²SCAN+rVV10": [-0.1, 2.0, 3.5], "optB88-vdW": [0.9, 2.8, 4.2], "RPBE": [1.0, 2.9, 4.3], "range": [1.1, 0.9, 0.8], "range_without_RPBE": [1.0, 0.8, 0.7]}}, "backward": {"rev-vdW-DF2_zero_point_change_to_the_top_eV": -0.01, "rev-vdW-DF2_prefactor_over_the_top_at_300_°C_per_s": "1.2e+13", "log10_rate_constant_per_s": {"rev-vdW-DF2": [-1.2, 1.4, 3.1], "r²SCAN+rVV10": [-1.6, 1.0, 2.9], "optB88-vdW": [-2.0, 0.7, 2.6], "RPBE": [-3.9, -0.9, 1.2], "range": [2.7, 2.3, 1.9], "range_without_RPBE": [0.8, 0.7, 0.5]}}, "from_the_gas": {"about": "Of an ideal gas that is trapped at every collision, and then either leaves or takes this step, on 15 sites a nm². It assumes a free way to where the path begins, which may be a ready hole in the layer, so the real chance may be orders of magnitude lower.", "collisions_per_site_and_s_at_10_Pa": [20000.0, 18000.0, 16000.0], "log10_chance_per_collision_if_the_way_in_is_free": {"rev-vdW-DF2": [-5.6, -5.1, -4.8], "r²SCAN+rVV10": [-5.4, -4.9, -4.6], "optB88-vdW": [-5.2, -4.8, -4.5], "RPBE": [-12.4, -10.8, -9.6], "range": [7.2, 6.0, 5.1], "range_without_RPBE": [0.4, 0.3, 0.3]}}}, "in_rev-vdW-DF2": {"apart": {"NH3*": "N to 1 Ru", "H*": "H to 3 Ru", "NH2*": "N to 2 Ru"}, "along_the_path": {"before": {"eV_against_the_top_on_the_structures_mesh": -1.15, "parting_N1–H3_Å": 1.02, "bonded": "N to 1 Ru"}, "top": {"eV_against_the_top_on_the_structures_mesh": 0.0, "parting_N1–H3_Å": 1.41, "bonded": "N to 2 Ru; H to 1 Ru"}, "after": {"eV_against_the_top_on_the_structures_mesh": -1.4, "parting_N1–H3_Å": 2.9, "bonded": "N to 2 Ru; H to 3 Ru"}}, "at_the_top": {"bonds_to_the_slab_Å": {"N1–Ru(s)": [2.19, 2.21], "H3–Ru(s)": [1.72]}, "own_bonds_Å": {"N1–H2": 1.03, "N1–H4": 1.03}, "bader_charge_e": -0.14, "bader_charges_e": {"N1": -1.01, "H2": 0.36, "H3": 0.1, "H4": 0.4}, "work_function_eV": {"the_layer_alone": 3.1, "with_it": 3.11}, "wavenumbers_cm-1": "1207i 198 231 292 438 617 908 999 1425 1679 3213 3350", "to_the_nearest_spectators_Å": ["H4–N(l) 2.00", "H2–H(l) 3.86", "H3–H(l) 4.07"], "structure_Å": "N1 0.00 0.00 1.71; H2 0.81 0.32 2.25; H3 -0.63 1.27 1.68; H4 -0.65 -0.55 2.29; Ru(s) 0.47 -1.23 -0.04; Ru(s) -0.91 1.07 0.00; N(l) -2.36 -1.56 2.09; H(l) 3.25 -2.49 3.25; H(l) -3.33 3.88 3.22"}}, "notes": ["Some of the clean face's values are from a cell of another width."], "doubts": ["The barrier to getting through the layer from the gas has no estimate here, and may be what limits this step."], "run_times": ["a search for a fragment's layers with the learned potential PET-MAD (220 atoms): 5,787 s on 16 vCPUs (AMD EPYC).", "anneals by molecular dynamics, and relaxations with a learned potential, and not DFT (145 atoms): 132 s on one shared H100.", "relaxations with a learned potential, and not DFT (145 atoms): 2 s on one shared H100.", "rev-vdW-DF2 relaxation of a slab in our DFT code, 4 runs (145 atoms): 208 to 431 s each on 16 vCPUs (AMD EPYC).", "rev-vdW-DF2 single point on a slab in our DFT code, with a search for lower electronic states, 3 runs (145 to 149 atoms): 79 to 949 s each on 16 vCPUs (AMD EPYC, Intel Xeon).", "a search for a fragment's poses with the learned potential PET-MAD (104 atoms): 155 s on 16 vCPUs (Intel Xeon).", "a search for a step's saddles with the learned potential PET-MAD, 2 runs (104 to 149 atoms): 928 to 2,589 s each on 16 vCPUs (AMD EPYC).", "a search for a fragment's poses among spectators with the learned potential PET-MAD (149 atoms): 534 s on 16 vCPUs (AMD EPYC).", "rev-vdW-DF2 search for a saddle and its ends in our DFT code, with the learned potential PET-MAD choosing the steps (149 atoms): 2,242 s on 16 vCPUs (Intel Xeon).", "r²SCAN+rVV10 single point on a slab in our DFT code, with a search for lower electronic states, 2 runs (145 to 149 atoms): 352 to 361 s each on 16 vCPUs (AMD EPYC).", "optB88-vdW single point on a slab in our DFT code, with a search for lower electronic states, 2 runs (145 to 149 atoms): 139 to 539 s each on 16 vCPUs (AMD EPYC, Intel Xeon).", "RPBE single point on a slab in our DFT code, with a search for lower electronic states, 2 runs (145 to 149 atoms): 77 to 194 s each on 16 vCPUs (AMD EPYC, Intel Xeon).", "rev-vdW-DF2 force constants of an adsorbate by finite differences in our DFT code (149 atoms): 1,170 s on 16 vCPUs (Intel Xeon)."]}